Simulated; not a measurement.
{"formula": "C6H12MgO14P2", "space_group": "P-1", "property": "Seebeck coefficient against doping and temperature", "of": {"carriers": "electrons"}, "method": {"name": "Boltzmann equation at a constant relaxation time, on HSE06's bands with spin–orbit coupling, as our own script fitted them to its levels and r²SCAN's", "program": "The DFT code and BoltzTraP2 26.3.1", "known_error": "In our only tests with gaps over 1 eV in r²SCAN, on three oxides and TiCoSb, whose gaps reach 2.2 eV, it fell short of all 14 measured coefficients, typically by a third. Our checks add no k-points between the lines that a note describes, so a value can occasionally be off by several times what they show, above all where many bands cross near an edge, as in a supercell."}, "notes": ["Each mass is that of one parabolic band with as many electrons and the same conductivity or Seebeck coefficient.", "While one sign of carrier conducts, the coefficient depends on how the relaxation time changes with energy, and not on its length. The second set of values has scattering in proportion to the density of states, which in doped crystals missed measurements by more, nearly always falling short, and sometimes had the wrong sign.", "The highest power factor is sought among the dopings of 10¹⁷ to 10²¹ per cm³ that give the coefficient the carriers' own sign, and leave the Fermi level within 0.5 eV of the gap.", "Doping only moves the Fermi level in the static crystal's bands, which is crude at 10²¹ per cm³. Phonon drag and polarons are left out, and whether the crystal can be so doped or so heated isn't calculated.", "The remaining notes are on the crystal's structure and ground state.", "The gap in r²SCAN+rVV10 is typically 20 to 30% too narrow, by our tests."], "caution": "Some of these results are doubtful; see the notes after them.", "values": {"net_doping_per_cm3": [1e+18, 1e+19, 1e+20, 1e+21], "seebeck_coefficient_microvolt_per_K": {"300 K": [-675, -476, -277, -80], "600 K": [-719, -520, -321, -117], "900 K": [-739, -541, -342, -136]}, "seebeck_coefficient_with_scattering_by_density_of_states_microvolt_per_K": {"300 K": [-680, -481, -282, -91], "600 K": [-732, -533, -334, -134], "900 K": [-751, -552, -353, -146]}, "seebeck_coefficient_by_axis_microvolt_per_K": {"best conducting": {"300 K": [-676, -477, -278, -84], "600 K": [-722, -524, -324, -121], "900 K": [-741, -543, -344, -137]}, "second": {"300 K": [-668, -469, -267, -40], "600 K": [-690, -491, -291, -77], "900 K": [-715, -517, -318, -118]}, "third": {"300 K": [null, null, null, null], "600 K": [null, null, null, null], "900 K": [null, null, null, null]}}, "conductivity_over_relaxation_time_1e18_per_ohm_m_s": {"300 K": [0.0074, 0.074, 0.74, 6.8], "600 K": [0.0068, 0.068, 0.67, 6.2], "900 K": [0.0061, 0.061, 0.6, 5.5]}, "conductivity_over_relaxation_time_by_axis_1e18_per_ohm_m_s": {"best conducting": {"300 K": [0.02, 0.2, 2.0, 18], "600 K": [0.018, 0.18, 1.8, 17], "900 K": [0.017, 0.17, 1.6, 15]}, "second": {"300 K": [0.0026, 0.026, 0.26, 2.1], "600 K": [0.002, 0.02, 0.2, 1.5], "900 K": [0.0016, 0.016, 0.16, 1.2]}, "third": {"300 K": [null, null, null, null], "600 K": [null, null, null, null], "900 K": [null, null, null, null]}}, "fermi_level_above_the_conduction_band_bottom_eV": {"300 K": [-0.16, -0.1, -0.03, 0.07], "600 K": [-0.34, -0.22, -0.1, 0.05], "900 K": [-0.54, -0.37, -0.18, 0.03]}, "conductivity_mass_in_electron_masses": {"300 K": [3.8, 3.8, 3.8, 4.1], "600 K": [4.2, 4.2, 4.2, 4.5], "900 K": [4.6, 4.6, 4.7, 5.1]}, "seebeck_mass_in_electron_masses": {"300 K": [4.1, 4.1, 3.9, 2.8], "600 K": [2.9, 2.9, 2.8, 2.2], "900 K": [2.2, 2.2, 2.2, 1.8]}, "highest_power_factor_over_relaxation_time_1e10_W_per_m_K2_s": {"300 K": 7.2, "600 K": 11, "900 K": 12}, "doping_at_that_power_factor_per_cm3": {"300 K": 3e+20, "600 K": 5e+20, "900 K": 5e+20}, "seebeck_coefficient_at_that_power_factor_microvolt_per_K": {"300 K": -177, "600 K": -186, "900 K": -192}, "gap_of_these_bands_eV": 4.72}, "structure": {"cell": {"a": 5.046, "b": 5.302, "c": 11.8, "alpha": 87.04, "beta": 88.69, "gamma": 86.47}, "sites": [["Mg", "1a", 0, 0, 0], ["H", "2i", 0.0604, 0.9954, 0.4005], ["H", "2i", 0.2127, 0.1545, 0.7996], ["H", "2i", 0.3022, 0.0626, 0.2839], ["H", "2i", 0.3783, 0.7563, 0.8361], ["H", "2i", 0.4515, 0.3053, 0.5551], ["H", "2i", 0.4408, 0.1263, 0.8883], ["C", "2i", -0.0195, 0.6417, 0.6744], ["C", "2i", 0.1358, 0.1261, 0.3364], ["C", "2i", 0.209, 0.5689, 0.5989], ["P", "2i", 0.2663, 0.4928, 0.1354], ["O", "2i", 0.0879, 0.5482, 0.2494], ["O", "2i", 0.1576, 0.2845, 0.0755], ["O", "2i", 0.2747, 0.7527, 0.0784], ["O", "2i", 0.2794, 0.0471, 0.8632], ["O", "2i", 0.2979, 0.3313, 0.6106], ["O", "2i", 0.3009, 0.7243, 0.5302], ["O", "2i", 0.4486, 0.5823, 0.8188]], "relaxed_in": "r²SCAN+rVV10", "starting_structure": "a measured one from the Crystallography Open Database"}, "ground_state": {"method": "r²SCAN+rVV10", "program": "dft", "energy_above_hull_meV_per_atom": 132, "magnetic_order": "none"}, "notes_on_the_results": {"notes": ["The bands are r²SCAN's, corrected by a fit to HSE06's own levels at 37 k-points. Near the edges the fit misses a point that is left out of it by about 1 meV, on average.", "The bands have a gap of 4.72 eV, against a gap of 3.72 eV in r²SCAN with spin–orbit coupling.", "Within 0.3 eV of their bottom, the conduction bands have minima at the zone-boundary point k = (0.5, 0.5, 0) (one valley). Here k is in the reciprocal axes of the conventional cell. Valleys with a barrier of under 15 meV between them count as one. Where two bands cross, the interpolation can make the crossing look like a valley.", "The sums count the calculated bands' states within 1.2 eV of the band edges, with BoltzTraP2's limit on the Fermi function's argument (fd._FD_XMAX) set to 60. For the second set, our script finds the mean squared velocity at each energy in bins of 0.005 meV, on up to eight randomly shifted k-meshes.", "BoltzTraP2 interpolated the bands from 820 k-points that symmetry leaves distinct, and misses further points near the edges by about 1 meV. The crystal's lattice planes lie up to 11.8 Å apart, so each k-point near a band edge was put on a line of 16 across the zone, at right angles to those planes. As a check, the sums were repeated with lines of half as many, and with a Fourier series that is smoother from one line to the next, each time with other random shifts. That changes the given tables of Seebeck coefficients and conductivities by 1% or less, with a coefficient's size taken as at least 86 μV/K and at most 500. The values along an axis are null wherever it conducts under 2% as well as the best, since the fit's errors of a few meV can exceed the bands' own dispersion along it.", "The values without an axis are for grains of all orientations side by side. In so low a symmetry the axes are the conductivity's principal ones, which are found anew at each doping and temperature. It can conduct under 5% as well along the third as it does at best, so the coefficient there is of little use.", "The remaining notes are on the crystal's structure and ground state.", "Its volume ends 6% smaller than in the measured structure from which it began. The calculation leaves out thermal and zero-point expansion."]}, "run_times": {"this_property": ["r²SCAN single point, 2 runs (35 atoms): 7 s (32 k-points) and 17 s (128 k-points) on 16 vCPUs (AMD EPYC).", "r²SCAN single point with band energies, 3 runs (35 atoms, 32 k-points): from 7 s (bands at 15 k-points) to 20 s (bands at 134 k-points) on 16 vCPUs (AMD EPYC), summing to 35 s.", "r²SCAN+SOC single point with band energies, 4 runs (35 atoms, 32 k-points): from 17 s (bands at 8 k-points) to 56 s (bands at 95 k-points) on 16 vCPUs (AMD EPYC), summing to 2.3 min.", "Gaussian-process model of a hybrid's correction to the bands, 3 runs: 1 s each on 4 vCPUs (Intel Xeon), summing to 3 s.", "HSE06+SOC single point with band energies, 2 runs (35 atoms, 12 k-points, light settings): 97 s (bands at 12 k-points) and 2.1 min (bands at 18 k-points) on 16 vCPUs (AMD EPYC).", "r²SCAN+SOC single point with band energies, 7 runs (35 atoms, 32 k-points): from 37 s to 7.1 min (both of those: bands at 98 k-points) on 16 vCPUs (Intel Xeon), summing to 14 min.", "BoltzTraP2, band interpolation and Boltzmann transport, 3 runs (35 atoms, 7 bands): from 11 s (412 irreducible k-points) to 29 s (820 irreducible k-points) on 4 vCPUs (AMD EPYC), summing to 68 s.", "BoltzTraP2, band interpolation and search for valleys (35 atoms, 7 bands, 143 irreducible k-points): 2 s on 4 vCPUs (AMD EPYC).", "Together these used 5.8 vCPU-hours."]}}